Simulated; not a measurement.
{"formula": "CaV2O4", "space_group": "P2_1/c", "property": "band gap and magnetic moments under pressure", "method": {"name": "r²SCAN+U (U = 1 eV on V), from cells of slightly less and more volume with the shape and atoms relaxed, at 0 K", "program": "dft", "known_error": "In our tests of r²SCAN on nine mostly stiff crystals without moments, the gap's dE/d ln V was on average 1.0 eV from the measured one and its dE/dP 7 meV per GPa, though a soft crystal's error per GPa can be many times that, and those tests say nothing of a magnet's slopes."}, "notes": ["The remaining notes are on the crystal's structure and ground state.", "In our tests on oxides, the gap in r²SCAN with a U missed measured ones by 0.5 eV on average, and was about as often too wide as too narrow.", "r²SCAN+U can choose the wrong magnetic order, or give one to a crystal that really has none.", "With a U, an order of the d orbitals can distort a crystal far more than it really does."], "structure": {"cell": {"a": 3.021, "b": 10.671, "c": 9.198, "beta": 90.84}, "sites": [["Ca", "4e", 0.2404, 0.154, 0.244], ["V", "4e", 0.2499, 0.1118, 0.5664], ["V", "4e", 0.2563, 0.6048, 0.581], ["O", "4e", 0.2225, 0.2188, 0.9782], ["O", "4e", 0.2484, 0.5725, 0.0819], ["O", "4e", 0.2583, 0.5253, 0.3835], ["O", "4e", 0.271, 0.6632, 0.7907]], "relaxed_in": "r²SCAN+U (U = 1 eV on V)", "starting_structure": "a measured one from the Crystallography Open Database"}, "values": {"gap_slope_with_pressure_meV_per_GPa": -9.9, "gap_slope_with_log_volume_eV": 1.81, "least_direct_gap_slope_with_log_volume_eV": 1.51, "log_moment_slope_with_log_volume": 0.26, "hydrostatic_bulk_modulus_GPa": 183}, "ground_state": {"method": "r²SCAN+U", "program": "dft", "energy_above_hull_meV_per_atom": 0, "band_gap_eV": 1.28, "magnetic_order": "antiferromagnetic"}, "notes_on_the_results": {"notes": ["With 2% less and more volume (steps of 0.02 in ln V), and the shape and atoms relaxed, in the same magnetic order, the pressure changes by +3.82 and −3.50 GPa, which is a bulk modulus of 183 GPa. Each 1% of volume changes a by 0.36%, b by 0.28% and c by 0.37%, and the angles too.", "The r²SCAN+U gap changes by −37 meV when squeezed and by +35 meV when stretched, so dE/d ln V is 1.81 eV and dE/dP is −9.9 meV per GPa.", "The least direct gap changes by −31 meV when squeezed and by +29 meV when stretched, so its dE/d ln V is 1.51 eV and its dE/dP is −8.3 meV per GPa.", "The integral of the spin density's size, which is 0.58 μB per atom, changes by −0.52% when squeezed and by +0.51% when stretched, so d ln m/d ln V is 0.26.", "The remaining notes are on the crystal's structure and ground state.", "The crystal's relaxation began in space group Pnma with 28 atoms in the primitive cell, and didn't keep that symmetry.", "Only estimates put some other structures of this formula higher, so one may still be lower. They rest partly on stored DFT results in the DFT code's r²SCAN+U, and partly on structures that a learned potential relaxed, and DFT didn't."]}, "run_times": {"this_property": ["r²SCAN+U relaxation in a fixed cell, 7 runs (56 atoms, 72 k-points, spin-polarised): from 4.6 min (3 steps) to 34 min (8 steps) on 16 vCPUs, summing to 89 min.", "r²SCAN+U single point with band energies, 3 runs (56 atoms, 72 k-points, spin-polarised): from 2.1 min (bands at 44 k-points) to 4.0 min (bands at 77 k-points) on 16 vCPUs (AMD EPYC), summing to 8.2 min.", "Together these used 26 vCPU-hours."]}}